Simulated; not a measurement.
{"formula": "ZrAuZn2", "space_group": "F-43m", "property": "plasma frequency and Fermi velocity", "method": {"name": "r²SCAN", "program": "The DFT code and BoltzTraP2 26.3.1", "known_error": "In our tests on 28 metals, its plasma frequencies missed the measured ones by 13% in the median and were mostly too high, most of all in the magnets Fe and FeSn, at 1.7 and 2.6 times the measured."}, "notes": ["BoltzTraP2 interpolated the bands from 104 irreducible k-points. The sums over the Fermi surface are at 300 K, without spin–orbit coupling. The plasma frequency is Drude's, unscreened. All electrons are taken to have one mean free path λ, which isn't calculated. Correlations that make electrons heavier are left out."], "caution": "The crystal's structure or ground state is in some doubt; see the notes after the results.", "values": {"plasma_frequency_eV": 5.23, "rms_fermi_velocity_1e5_m_per_s": 7.57, "resistivity_times_mean_free_path_1e-16_ohm_m2": 13.6}, "structure": {"cell": {"a": 6.469}, "sites": [["Zr", "4a", 0, 0, 0], ["Au", "4c", 0.25, 0.25, 0.25], ["Zn", "4b", 0.5, 0.5, 0.5], ["Zn", "4d", 0.75, 0.75, 0.75]], "relaxed_in": "r²SCAN", "starting_structure": "a calculated one from the Open Quantum Materials Database"}, "ground_state": {"method": "r²SCAN", "program": "dft", "energy_above_hull_meV_per_atom": 53, "magnetic_order": "none"}, "notes_on_the_results": {"notes": ["On their own k-mesh, these sums have 0.31 states per eV and atom at the Fermi level.", "The remaining notes are on the crystal's structure and ground state.", "The crystal lies 53 meV per atom above another structure of this formula, one from Alexandria in space group Cmcm."]}, "run_times": {"this_property": ["r²SCAN single point with band energies, 3 runs (4 atoms, 9×9×9 k-mesh): from 9 s (bands at 47 k-points) to 13 s (bands at 320 k-points) on 4 vCPUs, summing to 34 s.", "BoltzTraP2, band interpolation and Boltzmann transport, 2 runs (4 atoms, 2 bands): 4 s (47 irreducible k-points) and 7 s (104 irreducible k-points) on 4 vCPUs (AMD EPYC).", "Together these used 3.0 vCPU-minutes."]}}